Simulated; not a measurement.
{"formula": "HfCrFe", "space_group": "Imma", "property": "Bader charges", "method": {"name": "r²SCAN, with Bader's analysis of the density", "program": "our DFT code", "known_error": "In our tests on over 100 crystals, our DFT code's and VASP's mean charges of an element differed by 0.01 e in the median, and by about 0.3 e at most, in perchlorates, where our DFT code's match a calculation with all the electrons."}, "notes": ["A Bader charge is not an oxidation state: in a salt it's usually smaller, and in an alloy it also counts how the atoms share the space.", "Our own script averages the atoms' charges, and gives any maximum of the density on a bond between two like atoms of a non-metal or metalloid to those atoms.", "Electrons between the atoms, as in an electride, count as an atom's unless the density has a maximum there.", "The values leave out spin–orbit coupling.", "The remaining notes are on the crystal's structure and ground state.", "r²SCAN puts the magnetic metals Cr, Fe and Co too low in energy beside many of their compounds, so one that has been made can seem unstable, most of all where that element is among its competing phases.", "A non-collinear magnetic order, of which none was calculated, may be lower.", "r²SCAN can give a metal moments that are too large, or that the real one lacks, and can choose the wrong order."], "caution": "The crystal's structure or ground state is in some doubt; see the notes after the results.", "values": {"mean_charges_e": {"Hf": 1.24, "Cr": -0.3, "Fe": -0.94}, "mean_basin_volumes_Å3": {"Hf": 14.8, "Cr": 14.4, "Fe": 15.8}}, "structure": {"cell": {"a": 4.969, "b": 5.02, "c": 7.214}, "sites": [["Hf", "4e", 0, 0.25, 0.6254], ["Cr", "4c", 0.25, 0.25, 0.25], ["Fe", "4a", 0, 0, 0]], "relaxed_in": "r²SCAN", "starting_structure": "a calculated one from the Alexandria database"}, "ground_state": {"method": "r²SCAN", "program": "our DFT code", "energy_above_hull_meV_per_atom": 93, "magnetic_order": "ferrimagnetic"}, "notes_on_the_results": {"notes": ["The remaining notes are on the crystal's structure and ground state.", "In its magnetic order, a distortion strains the crystal by up to 2.7%, which is averaged out in the structure that is given."]}, "run_times": {"this_property": ["Our DFT code, r²SCAN single point with Bader charges (6 atoms, 10×10×10 k-mesh, spin-polarised): 54 s on 16 vCPUs (AMD EPYC)."]}}